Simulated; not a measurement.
{"formula": "NiGaCr4S8", "space_group": "F-43m", "property": "infrared spectrum", "method": {"name": "r²SCAN, from the harmonic vibrations at Γ and the Born charges, with those charges from Berry phases, and with the electronic permittivity in PBEsol+U (U = 2.8 eV on Cr and 6.2 eV on Ni)", "program": "dft", "known_error": "In our tests of r²SCAN on 200 measured infrared and Raman lines of 41 crystals, half of the frequencies were within 1.6% and nine in ten within 7%, soft ones worst, but no intensity was compared with a measurement; none of those tests was on a magnet."}, "notes": ["By symmetry, the optical modes are 3A1 + 3E, seen in Raman spectra alone; 7T2, seen in both Raman and infrared spectra; and 3T1, seen in neither.", "Only a few kinds of bond are examined in naming a mode's motion, so it may also stretch others.", "The magnetic order has less symmetry than the atoms, and the modes are averaged over its domains, so any splitting that it causes is left out.", "The lines are at their harmonic, transverse frequencies. Stability away from Γ wasn't calculated. Intensities are areas, averaged over directions and for a mole of the formula as it's written. A relative one has the largest as 100, and is null where symmetry forbids the line. Only the main shares of the kinetic energy are given.", "The remaining notes are on the crystal's structure and ground state.", "r²SCAN's large moments can open a gap in a chalcogenide or pnictide of Fe, Co or Ni that is really a metal, as FeSe is, though a real gap may also be over twice as wide.", "r²SCAN can choose the wrong magnetic order, or give one to a crystal that really has none."], "caution": "Some of these results are doubtful; see the notes after them.", "values": {"infrared_active_lines": 7, "strongest_line_cm-1": 329, "its_intensity_km_per_mol": 1521, "total_intensity_km_per_mol": 3163, "highest_polar_longitudinal_frequency_cm-1": 397, "lines": [{"frequency_cm-1": 133, "symmetry": "T2", "relative_intensity": 1, "raman_active": true, "kinetic_energy": "Ga 42%, Cr 29%, S 27%"}, {"frequency_cm-1": 145, "symmetry": "T1", "relative_intensity": null, "raman_active": false, "kinetic_energy": "Cr 60%, S 40%"}, {"frequency_cm-1": 145, "symmetry": "T2", "relative_intensity": 0, "raman_active": true, "kinetic_energy": "Ni 62%, S 18%, Ga 15%"}, {"frequency_cm-1": 204, "symmetry": "E", "relative_intensity": null, "raman_active": true, "kinetic_energy": "Cr 81%, S 19%"}, {"frequency_cm-1": 243, "symmetry": "T1", "relative_intensity": null, "raman_active": false, "kinetic_energy": "S 99%"}, {"frequency_cm-1": 247, "symmetry": "T2", "relative_intensity": 0, "raman_active": true, "kinetic_energy": "Cr 50%, Ni 23%, S 18%"}, {"frequency_cm-1": 258, "symmetry": "E", "relative_intensity": null, "raman_active": true, "kinetic_energy": "S 99%"}, {"frequency_cm-1": 271, "symmetry": "A1", "relative_intensity": null, "raman_active": true, "kinetic_energy": "Cr 86%"}, {"frequency_cm-1": 300, "symmetry": "T2", "relative_intensity": 28, "raman_active": true, "kinetic_energy": "S 88%"}, {"frequency_cm-1": 312, "symmetry": "T1", "relative_intensity": null, "raman_active": false, "kinetic_energy": "S 61%, Cr 39%"}, {"frequency_cm-1": 317, "symmetry": "E", "relative_intensity": null, "raman_active": true, "kinetic_energy": "S 82%, Cr 18%"}, {"frequency_cm-1": 329, "symmetry": "T2", "relative_intensity": 100, "raman_active": true, "kinetic_energy": "S 52%, Cr 48%"}, {"frequency_cm-1": 353, "symmetry": "T2", "relative_intensity": 62, "raman_active": true, "kinetic_energy": "S 86%", "motion": "stretches Ga–S"}, {"frequency_cm-1": 382, "symmetry": "A1", "relative_intensity": null, "raman_active": true, "kinetic_energy": "S 93%", "motion": "stretches Ga–S"}, {"frequency_cm-1": 394, "symmetry": "T2", "relative_intensity": 16, "raman_active": true, "kinetic_energy": "S 68%, Cr 29%", "motion": "stretches Ni–S"}, {"frequency_cm-1": 396, "symmetry": "A1", "relative_intensity": null, "raman_active": true, "kinetic_energy": "S 93%", "motion": "stretches Ni–S"}]}, "structure": {"cell": {"a": 9.891}, "sites": [["Ni", "4a", 0, 0, 0], ["Ga", "4c", 0.25, 0.25, 0.25], ["Cr", "16e", 0.6306, 0.6306, 0.6306], ["S", "16e", 0.384, 0.384, 0.384], ["S", "16e", 0.87, 0.87, 0.87]], "relaxed_in": "r²SCAN", "starting_structure": "a guess, made by putting other elements into another crystal's structure, and relaxing or resizing it with learned potentials"}, "ground_state": {"method": "r²SCAN", "program": "dft", "energy_above_hull_meV_per_atom": 0, "magnetic_order": "antiferromagnetic"}, "notes_on_the_results": {"notes": ["HSE06 gave no electronic permittivity. The response to a field didn't converge with the k-points of our usual mesh, and no finer one was run. So PBEsol stood in for HSE06, with a U of 2.8 eV on Cr and 6.2 eV on Ni. In our tests PBEsol+U's value was 8 to 34% above HSE06's in seven magnets, and 81% in one with a narrow gap, so it doesn't compare well with another crystal's in HSE06.", "The Born charges, as means over directions and each element's atoms, are −0.19 for Ni, 3.11 for Ga, 2.03 for Cr and −1.38 for S. A line's dipole needn't follow from the mean Born charges, since their principal values run from 1.53 to 3.03 for Cr and from −2.39 to −0.13 for S. A flat surface's strongest phonon polariton, at which the permittivity is −1, lies at 365 cm⁻¹, and most of its motion is that of lines of higher frequency than the one at 329 cm⁻¹.", "The remaining notes are on the crystal's structure and ground state.", "In its magnetic order, a distortion strains the crystal by up to 2.0% and shifts atoms by up to 0.08 Å, which is averaged out in the structure that is given."]}, "run_times": {"this_property": ["r²SCAN finite-difference Γ-point phonons with their ground state (28 atoms, 96 k-points, spin-polarised): 17 min on 16 vCPUs (AMD EPYC).", "r²SCAN single point with Berry-phase polarisation, 17 runs (28 atoms, 144 k-points, spin-polarised): 33 s to 2.4 min each on 16 vCPUs, summing to 30 min.", "HSE06 single point (28 atoms, 3×3×3 k-mesh, spin-polarised): 73 s on 16 vCPUs (AMD EPYC).", "HSE06 DFPT permittivity and Born charges with their ground state (28 atoms, 3×3×3 k-mesh, spin-polarised): 2.2 h on 32 vCPUs (AMD EPYC).", "PBEsol+U single point, 2 runs (28 atoms, 36 k-points, spin-polarised): 21 to 26 s each on 4 vCPUs (AMD EPYC).", "PBEsol+U single point (28 atoms, 96 k-points, spin-polarised): 19 s on 16 vCPUs (AMD EPYC).", "PBEsol+U search for the lowest filling of the orbitals (28 atoms, 8 k-points, spin-polarised, light settings): 86 s on 4 vCPUs (AMD EPYC).", "PBEsol+U single point with band energies, 2 runs (28 atoms, 96 k-points, spin-polarised): 22 s (bands at 6 k-points) and 37 s (bands at 40 k-points) on 16 vCPUs (AMD EPYC).", "PBEsol+U DFPT permittivity and Born charges with their ground state (28 atoms, 64 k-points, 240-point k-mesh for the field's response in a reduced basis, spin-polarised): 16 min on 32 vCPUs (Intel Xeon).", "Together these used 91 vCPU-hours."]}}